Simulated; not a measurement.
{"formula": "NaSr2AcO4", "space_group": "P2/m", "property": "band gap", "method": {"name": "HSE06, without phonons or spin–orbit coupling, but for the values that name the coupling", "program": "dft", "known_error": "In our tests on crystals other than halides to which it gave 4 to 6 eV, HSE06 missed 14 measured band gaps by 0.4 eV on average, nearly always too narrow, and 28 edges of absorption by as much, either way."}, "notes": ["The change that spin–orbit coupling makes to the gap is from HSE06 made self-consistent with it.", "Coordinates of k are in the reciprocal axes of the conventional cell."], "structure": {"cell": {"a": 6.176, "b": 3.72, "c": 6.313, "beta": 107.98}, "sites": [["Na", "1a", 0, 0, 0], ["Sr", "1f", 0, 0.5, 0.5], ["Sr", "1g", 0.5, 0, 0.5], ["Ac", "1e", 0.5, 0.5, 0], ["O", "2m", 0.2565, 0, 0.7553], ["O", "2n", 0.2697, 0.5, 0.2616]], "relaxed_in": "r²SCAN", "starting_structure": "a calculated one from the Alexandria database"}, "values": {"band_gap_eV": 4.04, "gap_type": "indirect", "valence_top_at": "zone-boundary point k = (0.5, 0.5, −0.5)", "conduction_bottom_at": "Γ", "least_direct_gap_eV": 4.14, "least_direct_gap_at": "Γ", "band_gap_with_spin_orbit_eV": 3.95, "least_direct_gap_with_spin_orbit_eV": 4.09}, "ground_state": {"method": "r²SCAN", "program": "dft", "energy_above_hull_meV_per_atom": 49, "band_gap_eV": 3.1, "band_gap_with_spin_orbit_eV": 3.03, "magnetic_order": "none"}, "run_times": {"this_property": ["HSE06 single point with band energies, 2 runs (8 atoms, 45 k-points): 13 s (bands at 7 k-points) and 14 s (bands at 1 k-point) on 16 vCPUs (Intel Xeon).", "HSE06+SOC single point with band energies (8 atoms, 45 k-points, bands at 1 k-point): 3.4 min on 32 vCPUs (Intel Xeon).", "Together these used 1.9 vCPU-hours."]}}